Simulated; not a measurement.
{"formula": "BaLaAuSeS2", "space_group": "Cmcm", "property": "point defect", "of": {"defect": "Nd on La's site"}, "method": {"name": "r²SCAN+rVV10 supercell at one k-point, searched from several starting structures in PBEsol, corrected for its size, and set against HSE06's band edges, with the 4f electrons of Nd held in the core, as many as Nd³⁺ has", "program": "VASP 6.6.1, with our DFT code for the band edges and the permittivity, and pydefect 0.10.1 for the correction", "known_error": "This sort of defect wasn't checked systematically, but donors' levels deeper than 0.1 eV were 0.4 eV from measured ones on average, and anion vacancies' 0.6 eV; any level at which the 4f shell of Nd gains or loses an electron is missing, and so is any charge that needs one; formation energies were 0.5 eV off for Schottky and Frenkel pairs, nearly all in halides, and a like calculation of neutral oxygen vacancies was 0.8 eV off."}, "notes": ["Charges from +2 to −2 were calculated, in a supercell of 60 atoms whose images lie 10.9 Å apart. There, at one mean-value k-point, away from Γ, VASP relaxed 17 defect structures with PBEsol, and then, with r²SCAN+rVV10, the best at each charge that the defect held. A relaxation stops, often at its first step in the second functional, once it is predicted to gain under 4 meV more in the first or 8 meV in the second, and that gain is counted. One that runs out of steps may have up to 50 meV left. The size correction (after Kumagai and Oba) uses a static permittivity of 12.2 to 19.1 by axis.", "An electron that might trap itself beside it wasn't sought. Only the nearest neighbours are listed, so longer bonds may be left out. HSE06 often makes so wide a gap too narrow, by a few tenths of an eV or, in the widest, by over 2 eV, so levels may lie further from one edge or both than is given, and one just inside the true gap may be missed. The edges' error also passes into the formation energies of charged states, and of those with a shallow or localised carrier.", "The remaining notes are on the crystal's structure and ground state.", "The gap in r²SCAN+rVV10 is typically 20 to 30% too narrow, by our tests."], "caution": "Some of these results are doubtful; see the notes after them.", "structure": {"cell": {"a": 4.231, "b": 13.939, "c": 10.941}, "sites": [["Ba", "4c", 0, 0.2414, 0.25], ["La", "4a", 0, 0, 0], ["Au", "4c", 0, 0.5334, 0.25], ["Se", "4c", 0, 0.9139, 0.25], ["S", "8f", 0, 0.3636, 0.5637]], "relaxed_in": "r²SCAN+rVV10", "starting_structure": "a calculated one from the Open Quantum Materials Database"}, "values": {"host_band_gap_eV": 2.43, "stable_charges": [0], "transition_levels": [], "formation_energy_with_fermi_level_at_valence_band_top_eV": {"+2": 0.8, "0": 0.07}, "formation_energy_with_fermi_level_in_mid_gap_eV": 0.07, "growth_for_these_energies": {"favours_the_defect": "most", "chemical_potentials_from_elements_at_0_K_eV": {"Nd": -5.54, "La": -5.8}, "in_equilibrium_with": ["the phases into which the crystal would decompose, in its place", "elemental Au", "solid BaSe from the Materials Project", "solid LaS₂ from the Materials Project", "solid BaAu₂S₂", "solid BaNd₂S₄ from the Materials Project", "solid LaSeS from the Materials Project"]}}, "ground_state": {"method": "r²SCAN+rVV10", "program": "our DFT code", "energy_above_hull_meV_per_atom": 44, "magnetic_order": "none"}, "notes_on_the_results": {"notes": ["Aligned by the mean electrostatic potential, HSE06's valence-band top lies 0.32 eV below r²SCAN+rVV10's, and its conduction-band bottom 0.15 eV above r²SCAN+rVV10's, whose gap is 1.95 eV with the supercell's settings. These values leave out spin–orbit coupling, which narrows the ground state's gap by 0.02 eV. Unless it is said below, a deep level stays put while those edges move, so its depth changes by that edge's shift.", "The defect is neutral at every Fermi level, with no level in the gap. No positive state was found to be stable in the gap (though the crossing (+2/0) lies only 0.37 eV inside the valence band).", "At a charge of 0, it has 4 S at 2.89 Å, 2 Se at 2.96 Å and 4 Au at 3.48 Å, where La had 4 S at 2.93 Å, 2 Se at 2.99 Å and 4 Au at 3.49 Å.", "At a charge of +2 it or the atoms near it can rearrange, but the best such structure that was found misses being stable by 0.73 eV where it comes nearest: it has 4 S at 2.72 to 2.87 Å, 2 Se at 2.97 Å and 2 Au at 3.20 Å, where La had 4 S at 2.93 Å, 2 Se at 2.99 Å and 4 Au at 3.49 Å (of which 2 Au are now 3.88 Å away), and lies 0.6 Å off the site, and 2 S atoms have moved 0.9 to 1.0 Å towards the defect's site, and two S have formed a bond of 2.16 Å.", "These energies put the crystal 44 meV per atom above its competing phases of other formulas, so it is taken as level with them, which narrows the chemical potentials' range or fixes them.", "The 4f electrons of Nd are held in the core, so any band edge, level or trapping that they would bring is left out. Much of the conduction-band bottom lies on La, whose 4f levels r²SCAN+rVV10 misplaces, so the defect's levels are less sure than usual."]}, "run_times": {"this_property": ["Our DFT code, r²SCAN single point, 2 runs (12 atoms): 14 s (48 k-points) and 22 s (144 k-points) on 4 vCPUs (AMD EPYC).", "Our DFT code, r²SCAN single point with band energies (12 atoms, 48 k-points, bands at 52 k-points): 9 s on 16 vCPUs (AMD EPYC).", "Our DFT code, r²SCAN single point with band energies, 2 runs (12 atoms, 48 k-points, bands at 8 k-points): 10 to 19 s each on 4 vCPUs (AMD EPYC).", "Our DFT code, HSE06 single point with band energies (12 atoms, 48 k-points, bands at 2 k-points): 3.4 min on 16 vCPUs (AMD EPYC).", "Our DFT code, r²SCAN single point with band energies (12 atoms, 81 k-points, bands at 4 k-points): 12 s on 4 vCPUs (AMD EPYC).", "Our DFT code, r²SCAN DFPT Γ-point phonons, permittivity and Born charges with their ground state (12 atoms, 81 k-points, further k-points of its own for the field's response): 57 s on 16 vCPUs (AMD EPYC).", "pydefect, finite-size charge corrections, 17 runs: 2 to 4 s each on 4 vCPUs, summing to 47 s.", "Its runs, timed or not, include those on the perfect crystal, and any on an element, but not those behind its hull of competing phases."]}}